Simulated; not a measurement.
{"formula": "NaLi3ZnTeO6", "space_group": "C2", "property": "band gap", "method": {"name": "HSE06, without phonons or spin–orbit coupling, but for the values that name the coupling", "program": "dft", "known_error": "In our tests on crystals other than halides to which it gave 4 to 6 eV, HSE06 missed 14 measured band gaps by 0.4 eV on average, nearly always too narrow, and 28 edges of absorption by as much, either way."}, "notes": ["HSE06's band edges were sought on its k-mesh, at points where the ground state's bands lie at or near their edges, and where its own levels pointed to a narrower gap. So a place that symmetry doesn't fix is usually taken from those bands, and is only rough.", "The change that spin–orbit coupling makes to the gap is from HSE06 made self-consistent with it.", "Coordinates of k are in the reciprocal axes of the conventional cell."], "values": {"band_gap_eV": 4.66, "gap_type": "indirect", "valence_top_at": "near k = (0.54, 0, −0.64)", "conduction_bottom_at": "Γ", "least_direct_gap_eV": 4.84, "least_direct_gap_at": "Γ", "band_gap_with_spin_orbit_eV": 4.66, "least_direct_gap_with_spin_orbit_eV": 4.85}, "structure": {"cell": {"a": 5.232, "b": 9.129, "c": 5.312, "beta": 109.96}, "sites": [["Na", "2a", 0, 0, 0], ["Li", "2a", 0, 0.3331, 0], ["Li", "2a", 0, 0.6809, 0], ["Li", "2b", 0, 0.8485, 0.5], ["Zn", "2b", 0, 0.5194, 0.5], ["Te", "2b", 0, 0.1861, 0.5], ["O", "4c", 0.2193, 0.3359, 0.731], ["O", "4c", 0.231, 0.1879, 0.2826], ["O", "4c", 0.2397, 0.037, 0.7182]], "relaxed_in": "r²SCAN", "starting_structure": "a calculated one from the Open Quantum Materials Database"}, "ground_state": {"method": "r²SCAN", "program": "dft", "energy_above_hull_meV_per_atom": 6, "band_gap_eV": 3.46, "band_gap_with_spin_orbit_eV": 3.46, "magnetic_order": "none"}, "run_times": {"this_property": ["HSE06 single point with band energies, 2 runs (12 atoms, 36 k-points): 6 s (bands at 1 k-point) and 16 s (bands at 4 k-points) on 16 vCPUs.", "HSE06+SOC single point with band energies (12 atoms, 36 k-points, bands at 1 k-point): 27 s on 16 vCPUs (AMD EPYC).", "Together these used 13 vCPU-minutes."]}}